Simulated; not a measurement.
{"subject": "A step of wet etching: the Si–Si bond of SiH₂(OH)–Si(SiH₃)₃, attacked in water by water, with 3 further water molecules", "context": "The cluster is a free molecule that stands for one site of silicon, with no lattice to hold it. The etchant is met in rinses and every aqueous bath. Clusters and etchants are crossed systematically, so this needn't be a workable etch, and one step's rate isn't a film's etch rate.", "cluster_smiles": "O[SiH2:1][Si:2]([SiH3])([SiH3])[SiH3]", "etchant_smiles": "[OH2:3]", "numbered_atoms": "1 is the centre, 2 leaves it, and 3 or an atom like it attacks. Protons on N, O, S and halogens are free to move, so the names are of the starting forms.", "total_charge": 0, "method": {"search": "A learned potential (OrbMol-v2), with a correction for the solvent that we fitted to DFT, searched at random for the complexes, intermediates and saddles, with protons passing directly or by way of the other molecules. It kept only paths on which the named etchant breaks the named bond, though a water may bind the centre too, and which leave the cluster's other bonds whole. So an attack by another of the molecules, on another bond or on a capping group may be faster. Most of that search ran on a quicker network that we taught to copy the potential, which then refined the lowest. All structures are closed shells, so no path by way of radicals, or of the solid's own electrons and holes, was searched.", "structures_and_vibrations": "B3LYP-D4 in PySCF, in a C-PCM continuum of water with SMD's radii (but at least 2 Å for metals), then converged the lowest candidates, followed each saddle downhill to both its ends by relaxations in short steps, and gave the vibrations, by differences of its forces. Its basis is def2-SVP on H to F, and def2-TZVP on heavier atoms without the main groups' f functions, with diffuse functions on N, chalcogens and halogens. Every structure, vibration and energy here is from DFT or beyond. ", "energies": "Final energies are single points by PySCF, in the def2-TZVPD basis with density fitting, in SMD's continuum of water at 25 °C, with SMD18's radii for Br and I and at least 2 Å for each metal. Elements past Kr have def2's scalar-relativistic core potentials, and there is no other relativity, no spin–orbit coupling and no counterpoise correction. The second continuum is C-PCM, with 1.2 times the van der Waals radii (1.32 Å for H, and at least 2.4 Å for metals) and no surface tensions. The values in a vacuum are on the same structures. There most ions with two or more negative charges don't bind their last electrons, which only the basis holds in. CCSD(T) is a composite estimate of its basis limit in a vacuum, with ωB97M-V's solvation energy added: Hartree–Fock in quadruple zeta, MP2's correlation extrapolated from triple and quadruple zeta (both by PySCF), and Psi4's DLPNO-CCSD(T) less its local MP2 in triple zeta, with its normal cut-offs, but for a tight one on pairs and looser ones on triples. The bases are jun-cc-pV(n+d)Z for H, B to F and Al to Cl, cc-pwCVnZ for the d block, and aug-cc-pwCVnZ less its highest diffuse shell for the heavier p block, with core potentials from Cu on. The d block's outer cores and the heavier p block's d shells are correlated, and other cores are frozen. On 14 small reactions of ours, the local approximation was 0.014 eV (0.6% of their mean size) from canonical CCSD(T) on average, and at most 0.04 eV (3%), and bound every complex a little too weakly.", "charges_and_bond_orders": "Charges, Wiberg's bond orders (both in intrinsic atomic orbitals) and frontier levels are ωB97M-V's in SMD. Atoms are numbered by their lines in that point's own structure, and angles are in degrees.", "free_energies": "A free energy adds to each method's energy the zero-point and thermal terms of a rigid rotor and harmonic oscillator, with Grimme's free-rotor entropy for soft modes, at 1 mol/L. Each state is the lowest arrangement that was found for it, with no symmetry number or entropy of conformers, so values are for one bond. Changes of conformer and of hydrogen bonds, the moves of protons away from an intermediate's centre or within the reactants' and products' complexes, and a metal's uptake of water are all taken to be fast.", "barriers_and_rates": "The barrier is the largest rise in free energy along the path, from the separate reactants, their complex, or any intermediate that is reached before that rise's top. B3LYP-D4, with estimated thermal terms, judges which minima off the path are so reached. But where such a minimum seemed deep enough to raise the barrier, and its way in lay within about 30 kJ/mol of that top, ωB97M-V at 25 °C settles it for all methods. Every method's barrier is along the path that is lowest by ωB97M-V, which needn't be its own lowest. Rates are Eyring's, with no tunnelling or recrossing. The continuum is that of pure water at 25 °C at every temperature, which is a rough stand-in for a hot or concentrated bath, and its own entropy is counted in the energy. Bringing molecules together costs a gas's entropy here, so a barrier from the separate reactants probably grows too fast with temperature, by roughly 15 kJ/mol in 100 K, and these rates give no reliable activation energy."}, "known_errors": "These calculations missed their check against measurements, in every method. On 31 measured rates of molecules in water, ωB97M-V's barriers are 13 kJ/mol (17%) off on average, which is over a hundredfold in rate. It orders 49 of 53 clearly different pairs of molecules' rates rightly, but its differences are about as far off as the measured ones are large. Against 19 etch rates of Si, Ge and their compounds, each taken as one site's barrier, it's 27 kJ/mol (30%) off, and orders only 16 of 21 clear pairs rightly, so it doesn't predict selectivities. Its 22 activation energies are 30 kJ/mol (51%) too low on average. No molecule tested an oxidation, fluoride's attack on Si, or any bond of Si or Ge but Si–O, and nothing tested HfO₂, ZrO₂, a low-k film or any III–V compound but AlN. For Si–Si and Si–H bonds, ωB97M-V's barriers are 4 kJ/mol (5%) off on average against five etch rates of silicon, in baths with no oxidant. In our own tests, three new searches in place of the one, with an earlier and less thorough way of following them up, moved 102 barriers by 4 kJ/mol (6%) on average, 13 of them by over 10, and by at most 26. Converging and vibrating the structures again in a triple-zeta basis on every atom moved 21 smaller cases' barriers by 1.2 kJ/mol (1.4%) on average, and by at most 4. The forces leave out the grid's response. Adding it, on a finer grid, moved 34 structures' free energies by 0.3 kJ/mol on average (0.4% of a typical barrier), and by at most 3.", "separate_reactants": {"about": "The zero of every level is the cluster alone at 1 mol/L, and the etchant together with its waters at 13.8 mol/L, which is pure water's 55.3 shared among such clusters, each in the continuum.", "cluster": {"centre": "Si2", "centre's_charge": 0.9, "centre's_neighbours": [{"atoms": "Si2–Si3", "group": "Si(Si)(Si)(Si), which leaves", "length_ang": 2.339, "bond_order": 0.96, "charge": -0.23}, {"atoms": "Si2–O1", "group": "OH", "length_ang": 1.668, "bond_order": 0.75, "charge": -0.91, "hydrogen_bonds_accepted": 0, "angle_from_the_leaving_atom": 106}, {"atoms": "Si2–H8", "group": "H", "length_ang": 1.489, "bond_order": 0.91, "charge": -0.17, "angle_from_the_leaving_atom": 111}, {"atoms": "Si2–H9", "group": "H", "length_ang": 1.489, "bond_order": 0.91, "charge": -0.17, "angle_from_the_leaving_atom": 111}], "highest_filled_eV": -9.664, "lowest_empty_eV": 0.653}, "etchant_with_its_waters": {"molecules": "4 H₂O", "highest_filled_eV": -11.552}}, "mechanism": "direct: no adduct of the new group was found to lie on the path", "lowest_path_found": [{"point": "the reactants' complex", "molecules": "Si₅H₁₂O + 4 H₂O", "free_energy_at_25_C_kJ_per_mol": {"ωB97M-V": 13.8, "PBE0-D3(BJ)": 7.3, "r²SCAN-D4": 8.5, "LC-ωPBE-D3(BJ)": 12.3, "ωB97M-V in C-PCM": 16.7}, "energy_without_thermal_terms_by_ωB97M-V_kJ_per_mol": -36.0, "centre": "Si2", "centre's_charge": 0.9, "centre's_neighbours": [{"atoms": "Si2–Si3", "group": "Si(Si)(Si)(Si), which leaves", "length_ang": 2.348, "bond_order": 0.94, "charge": -0.25}, {"atoms": "Si2–O1", "group": "OH", "length_ang": 1.661, "bond_order": 0.76, "charge": -0.9, "hydrogen_bonds_accepted": 1, "angle_from_the_leaving_atom": 113}, {"atoms": "Si2–H12", "group": "H", "length_ang": 1.489, "bond_order": 0.91, "charge": -0.17, "angle_from_the_leaving_atom": 110}, {"atoms": "Si2–H13", "group": "H", "length_ang": 1.484, "bond_order": 0.93, "charge": -0.15, "angle_from_the_leaving_atom": 110}]}, {"point": "saddle 1", "what": "Between the two ends of its descents, Si2–O10 forms, Si2–Si3 breaks and H29 moves from O10 to O7.", "unstable_mode_per_cm": "39i", "that_mode_mostly_changes": ["Si2–Si3"], "free_energy_at_25_C_kJ_per_mol": {"ωB97M-V": 71.5, "PBE0-D3(BJ)": 74.3, "r²SCAN-D4": 70.6, "LC-ωPBE-D3(BJ)": 86.5, "ωB97M-V in C-PCM": 84.9}, "energy_without_thermal_terms_by_ωB97M-V_kJ_per_mol": 42.6, "centre": "Si2", "centre's_charge": 1.36, "centre's_neighbours": [{"atoms": "Si2–Si3", "group": "Si(Si)(Si)(Si), which leaves", "length_ang": 3.495, "bond_order": 0.09, "charge": -0.56}, {"atoms": "Si2–O1", "group": "OH", "length_ang": 1.645, "bond_order": 0.75, "charge": -0.91, "hydrogen_bonds_accepted": 0, "angle_from_the_leaving_atom": 74}, {"atoms": "Si2–O10", "group": "OH₂", "length_ang": 1.705, "bond_order": 0.63, "charge": -0.74, "hydrogen_bonds_accepted": 0, "angle_from_the_leaving_atom": 174}, {"atoms": "Si2–H12", "group": "H", "length_ang": 1.471, "bond_order": 0.88, "charge": -0.18, "angle_from_the_leaving_atom": 82}, {"atoms": "Si2–H13", "group": "H", "length_ang": 1.471, "bond_order": 0.89, "charge": -0.18, "angle_from_the_leaving_atom": 73}], "other_changing_bonds": [{"atoms": "O7–H29", "length_ang": 1.438, "bond_order": 0.23}, {"atoms": "O10–H29", "length_ang": 1.057, "bond_order": 0.59}], "other_imaginary_modes_counted_as_real_per_cm": ["72i"]}, {"point": "intermediate 1", "what": "an intermediate with the bond broken and a new group on the centre", "molecules": "Si₄H₉⁻ + SiH₄O₂ + H₃O⁺ + 2 H₂O", "free_energy_at_25_C_kJ_per_mol": {"ωB97M-V": 47.4, "PBE0-D3(BJ)": 43.1, "r²SCAN-D4": 37.5, "LC-ωPBE-D3(BJ)": 62.9, "ωB97M-V in C-PCM": 58.4}, "energy_without_thermal_terms_by_ωB97M-V_kJ_per_mol": -4.3, "centre": "Si2", "centre's_charge": 1.38, "centre's_neighbours": [{"atoms": "Si2–Si3", "group": "Si(Si)(Si)(Si), which leaves", "length_ang": 4.202, "bond_order": 0, "charge": -0.56}, {"atoms": "Si2–O1", "group": "OH", "length_ang": 1.651, "bond_order": 0.75, "charge": -0.88, "hydrogen_bonds_accepted": 1, "angle_from_the_leaving_atom": 51}, {"atoms": "Si2–O7", "group": "OH", "length_ang": 1.661, "bond_order": 0.73, "charge": -0.87, "hydrogen_bonds_accepted": 1, "angle_from_the_leaving_atom": 77}, {"atoms": "Si2–H12", "group": "H", "length_ang": 1.473, "bond_order": 0.9, "charge": -0.18, "angle_from_the_leaving_atom": 153}, {"atoms": "Si2–H13", "group": "H", "length_ang": 1.478, "bond_order": 0.88, "charge": -0.2, "angle_from_the_leaving_atom": 89}], "imaginary_modes_counted_as_real_per_cm": ["25i"]}, {"point": "saddle 2", "what": "Between the two ends of its descents, H24 moves from O7 to Si3.", "unstable_mode_per_cm": "628i", "that_mode_mostly_changes": ["O7–H24", "Si3–H24"], "free_energy_at_25_C_kJ_per_mol": {"ωB97M-V": 45.6, "PBE0-D3(BJ)": 42.7, "r²SCAN-D4": 34.4, "LC-ωPBE-D3(BJ)": 60.1, "ωB97M-V in C-PCM": 51.6}, "energy_without_thermal_terms_by_ωB97M-V_kJ_per_mol": 3.4, "note": "By ωB97M-V, with the thermal terms, it lies under a neighbouring minimum, and so is no barrier from that side.", "centre": "Si2", "centre's_charge": 1.39, "centre's_neighbours": [{"atoms": "Si2–Si3", "group": "Si(Si)(Si)(Si), which leaves", "length_ang": 4.48, "bond_order": 0, "charge": -0.41}, {"atoms": "Si2–O1", "group": "OH", "length_ang": 1.636, "bond_order": 0.8, "charge": -0.93, "hydrogen_bonds_accepted": 0, "angle_from_the_leaving_atom": 99}, {"atoms": "Si2–O10", "group": "OH", "length_ang": 1.669, "bond_order": 0.71, "charge": -0.88, "hydrogen_bonds_accepted": 1, "angle_from_the_leaving_atom": 79}, {"atoms": "Si2–H12", "group": "H", "length_ang": 1.474, "bond_order": 0.87, "charge": -0.2, "angle_from_the_leaving_atom": 36}, {"atoms": "Si2–H13", "group": "H", "length_ang": 1.477, "bond_order": 0.89, "charge": -0.19, "angle_from_the_leaving_atom": 148}], "other_changing_bonds": [{"atoms": "Si3–H24", "length_ang": 1.918, "bond_order": 0.44}, {"atoms": "O7–H24", "length_ang": 1.176, "bond_order": 0.46}]}, {"point": "the products' complex", "molecules": "Si₄H₁₀ + SiH₄O₂ + 3 H₂O", "free_energy_at_25_C_kJ_per_mol": {"ωB97M-V": -73.9, "PBE0-D3(BJ)": -54.1, "r²SCAN-D4": -66.8, "LC-ωPBE-D3(BJ)": -62.0, "ωB97M-V in C-PCM": -69.4}, "energy_without_thermal_terms_by_ωB97M-V_kJ_per_mol": -117.5, "centre": "Si2", "centre's_charge": 1.37, "centre's_neighbours": [{"atoms": "Si2–Si3", "group": "SiH(Si)(Si)(Si), which leaves", "length_ang": 4.545, "bond_order": 0, "charge": -0.0}, {"atoms": "Si2–O1", "group": "OH", "length_ang": 1.641, "bond_order": 0.78, "charge": -0.93, "hydrogen_bonds_accepted": 0}, {"atoms": "Si2–O7", "group": "OH", "length_ang": 1.652, "bond_order": 0.75, "charge": -0.91, "hydrogen_bonds_accepted": 1}, {"atoms": "Si2–H12", "group": "H", "length_ang": 1.479, "bond_order": 0.89, "charge": -0.2}, {"atoms": "Si2–H13", "group": "H", "length_ang": 1.482, "bond_order": 0.87, "charge": -0.21}]}], "barrier": {"at_25_C_kJ_per_mol": {"ωB97M-V": 71.5, "PBE0-D3(BJ)": 74.3, "r²SCAN-D4": 70.6, "LC-ωPBE-D3(BJ)": 86.5, "ωB97M-V in C-PCM": 84.9}, "range_over_the_methods_kJ_per_mol": 15.9, "that_range_as_percent_of_ωB97M-V's_barrier": 22, "by_ωB97M-V_it_runs": "from the separate reactants to saddle 1", "its_parts_by_ωB97M-V_kJ_per_mol": {"energy_in_a_vacuum": 158.6, "the_continuum": -116.0, "zero_point_energy": -6.3, "thermal_enthalpy": 3.9, "minus_T_times_entropy": 31.3}, "the_same_rise_by_the_structures'_B3LYP-D4_kJ_per_mol": 93.9}, "rates": [{"celsius": 25, "barrier_by_ωB97M-V_kJ_per_mol": 71.5, "log10_of_the_rate_per_second_in_pure_water": {"ωB97M-V": 0.3, "PBE0-D3(BJ)": -0.2, "r²SCAN-D4": 0.4, "LC-ωPBE-D3(BJ)": -2.4, "ωB97M-V in C-PCM": -2.1}}, {"celsius": 80, "barrier_by_ωB97M-V_kJ_per_mol": 78.7, "log10_of_the_rate_per_second_in_pure_water": {"ωB97M-V": 1.2, "PBE0-D3(BJ)": 0.8, "r²SCAN-D4": 1.4, "LC-ωPBE-D3(BJ)": -1.0, "ωB97M-V in C-PCM": -0.8}}, {"celsius": 160, "barrier_by_ωB97M-V_kJ_per_mol": 89.6, "log10_of_the_rate_per_second_in_pure_water": {"ωB97M-V": 2.2, "PBE0-D3(BJ)": 1.8, "r²SCAN-D4": 2.3, "LC-ωPBE-D3(BJ)": 0.3, "ωB97M-V in C-PCM": 0.5}}], "net_reaction": {"about": "That bond's reaction with the neutral reagent, between separate molecules in the continuum with no explicit water, each at 1 mol/L but for water, which is pure. Against eight measured equilibria, ωB97M-V's net reactions are 28 kJ/mol (109%) too favourable for the four in which HF replaces a borate's OH, and 6 (47%) off on average for the rest.", "smiles": "O + O[SiH2][Si]([SiH3])([SiH3])[SiH3] >> O[SiH2]O + [SiH3][SiH]([SiH3])[SiH3]", "free_energy_at_25_C_kJ_per_mol": {"ωB97M-V": -104.3, "PBE0-D3(BJ)": -83.3, "r²SCAN-D4": -97.7, "LC-ωPBE-D3(BJ)": -88.7, "CCSD(T)": -99.4, "ωB97M-V in C-PCM": -108.3}, "energy_without_thermal_terms_by_ωB97M-V_kJ_per_mol": -84.9}, "other_saddles_or_held_points": {"about": "These are the structures' own B3LYP-D4 energies, with no thermal terms, above the reactants' complex. None is on the paths above.", "list": [{"between": ["an adduct", "a side reaction's product"], "is_a_saddle": true, "energy_kJ_per_mol": 81.1, "changing_bonds_ang": ["O–H 1.17", "O–H 1.25"]}, {"between": ["the reactants' complex", "an adduct"], "is_a_saddle": true, "energy_kJ_per_mol": 86.0, "changing_bonds_ang": ["Si–O 1.84", "O–H 1.23", "O–H 1.45", "O–H 1.19", "O–H 1.06"]}, {"between": ["intermediate 1", "an adduct"], "is_a_saddle": true, "energy_kJ_per_mol": 89.8, "changing_bonds_ang": ["Si–Si 2.87", "O–H 1.17", "O–H 1.25"]}, {"between": ["the reactants' complex", "an adduct"], "is_a_saddle": true, "energy_kJ_per_mol": 94.5, "changing_bonds_ang": ["O–H 1.49", "Si–O 1.83", "O–H 1.50", "O–H 1.04", "O–H 1.26", "O–H 1.04", "O–H 1.17"]}]}, "starts_in_the_search": 8909, "series": ["SiH₂(OH) bound to a larger piece of Si or SiGe, in which what changes is the group that leaves", "SiH₂(OH)–Si(SiH₃)₃ with each etchant"], "structures_ang": {"the separate cluster": ["O 1.822 -0.106 2.356", "Si 1.155 -1.218 1.306", "Si -0.151 0.014 -0.194", "Si -1.883 1.068 0.984", "Si 1.201 1.629 -1.225", "Si -1.049 -1.424 -1.813", "H 2.390 -0.429 3.073", "H 2.227 -1.968 0.597", "H 0.332 -2.208 2.053", "H -2.735 0.057 1.664", "H -2.736 1.860 0.059", "H -1.326 1.985 2.014", "H 0.416 2.407 -2.219", "H 2.340 0.979 -1.926", "H 1.745 2.571 -0.212", "H -1.889 -2.471 -1.175", "H 0.038 -2.091 -2.579", "H -1.894 -0.655 -2.764"], "the reactants' complex": ["O 1.599 0.803 -1.312", "Si 0.126 0.982 -2.059", "Si -1.657 0.252 -0.717", "Si -1.234 -1.911 0.083", "Si -3.603 0.212 -2.028", "Si -2.017 1.703 1.091", "O 2.850 -2.077 1.740", "O 1.494 0.033 2.816", "O 2.014 1.984 1.009", "O 2.535 -1.754 -0.951", "H 2.239 -0.826 -1.111", "H -0.094 2.401 -2.451", "H 0.199 0.158 -3.292", "H -0.884 -2.823 -1.037", "H -2.439 -2.451 0.768", "H -0.112 -1.899 1.056", "H -3.433 -0.698 -3.192", "H -3.921 1.572 -2.541", "H -4.758 -0.266 -1.223", "H -3.341 1.431 1.713", "H -1.998 3.117 0.633", "H -0.972 1.530 2.133", "H 1.746 1.274 -0.437", "H 3.796 -2.012 1.944", "H 0.552 -0.191 2.754", "H 1.969 -0.756 2.446", "H 1.792 1.308 1.703", "H 1.413 2.727 1.171", "H 3.350 -1.852 -1.466", "H 2.789 -1.970 0.756"], "saddle 1": ["O 1.168 1.339 -0.593", "Si 1.372 0.117 0.489", "Si -1.916 -0.150 -0.665", "Si -1.516 -1.579 -2.483", "Si -2.256 -1.806 0.963", "Si -4.183 0.277 -1.102", "O 4.022 1.961 2.360", "O -1.586 2.880 1.035", "O 4.865 -0.877 -0.395", "O 3.028 0.215 0.881", "H 0.241 1.385 -0.909", "H 0.680 0.326 1.770", "H 1.221 -1.230 -0.083", "H -0.177 -2.241 -2.391", "H -2.490 -2.698 -2.684", "H -1.498 -0.841 -3.784", "H -2.856 -1.238 2.211", "H -3.145 -2.952 0.591", "H -0.973 -2.439 1.402", "H -5.053 -0.911 -1.378", "H -4.845 0.988 0.035", "H -4.367 1.174 -2.285", "H 3.831 2.859 2.041", "H 3.660 1.926 3.262", "H -2.522 3.062 1.211", "H -1.598 2.053 0.503", "H 4.977 -0.486 -1.279", "H 4.692 -1.821 -0.552", "H 3.431 0.961 1.512", "H 3.793 -0.255 0.318"], "intermediate 1": ["O -0.904 0.553 2.039", "Si -2.438 0.786 1.476", "Si 1.179 0.555 -0.650", "Si -0.136 0.158 -2.552", "Si 3.298 0.373 -1.637", "Si 1.005 2.895 -0.620", "O -2.800 -0.265 0.241", "O -1.622 -2.766 0.003", "O -0.021 -1.664 3.391", "O 0.652 -2.259 1.002", "H -0.167 0.535 1.375", "H -3.320 0.459 2.610", "H -2.615 2.163 0.971", "H -1.582 0.459 -2.293", "H -0.108 -1.278 -2.968", "H 0.198 0.937 -3.786", "H 3.519 1.195 -2.868", "H 3.604 -1.034 -2.037", "H 4.388 0.769 -0.694", "H -0.375 3.340 -0.257", "H 1.906 3.510 0.402", "H 1.325 3.592 -1.905", "H -0.262 -2.512 0.568", "H -0.383 -0.786 3.127", "H -1.571 -2.960 -0.947", "H -2.097 -1.904 0.071", "H 0.705 -1.478 4.007", "H 0.454 -2.079 2.001", "H -2.718 0.060 -0.672", "H 0.885 -1.355 0.603"], "saddle 2": ["O -1.180 -2.489 1.957", "Si -1.874 -2.422 0.477", "Si -0.021 1.391 -0.970", "Si -0.618 1.910 1.240", "Si 1.308 3.259 -1.484", "Si -2.011 1.967 -2.076", "O 1.171 -1.415 -1.490", "O 1.142 -1.197 2.562", "O 2.885 -1.615 0.460", "O -0.872 -2.987 -0.732", "H 0.430 -2.046 -1.267", "H -2.165 -1.041 0.051", "H -3.078 -3.273 0.561", "H -0.972 3.340 1.487", "H -1.779 1.108 1.726", "H 0.496 1.613 2.199", "H 1.702 3.283 -2.925", "H 2.587 3.262 -0.712", "H 0.669 4.583 -1.214", "H -2.559 3.315 -1.732", "H -1.842 1.965 -3.560", "H -3.110 0.996 -1.787", "H -0.356 -1.977 2.161", "H 0.721 -0.344 -1.311", "H 1.457 -1.492 3.432", "H 1.030 -0.234 2.649", "H 3.293 -2.490 0.547", "H 2.321 -1.505 1.264", "H -0.641 -3.930 -0.755", "H 1.868 -1.534 -0.757"], "the products' complex": ["O -0.530 -2.424 0.241", "Si -1.021 -2.603 -1.314", "Si 0.088 1.161 0.978", "Si -2.085 0.393 1.423", "Si -0.004 3.437 0.416", "Si 1.423 0.866 2.884", "O -0.434 -1.431 -2.319", "O -1.691 0.932 -2.571", "O 2.315 -1.028 -2.010", "O 2.151 -2.162 0.498", "H 0.449 -2.362 0.406", "H -2.499 -2.571 -1.281", "H -0.508 -3.872 -1.881", "H -2.788 0.007 0.172", "H -2.089 -0.760 2.358", "H -2.860 1.494 2.059", "H 1.356 3.991 0.180", "H -0.643 4.213 1.511", "H -0.804 3.633 -0.824", "H 1.385 -0.546 3.347", "H 0.920 1.730 3.986", "H 2.838 1.236 2.611", "H 2.331 -1.758 -0.387", "H 1.350 -1.097 -2.197", "H -1.133 1.709 -2.410", "H -0.885 -0.545 -2.360", "H 0.687 0.422 -0.160", "H 2.479 -0.077 -1.914", "H -2.421 1.021 -1.937", "H 2.623 -3.008 0.493"]}, "run_times": ["search by a learned potential (OrbMol-v2) plus a model of solvation (30 atoms): 1,085 s on 32 vCPUs (AMD EPYC).", "convergence of saddles, with the descents to their ends, by B3LYP-D4 in C-PCM water, in PySCF, 10 runs (30 atoms): 364 to 2,884 s each on 16 vCPUs (AMD EPYC, Intel Xeon).", "relaxation of the lowest candidates by B3LYP-D4 in C-PCM water, in PySCF, 3 runs (30 atoms): 398 to 704 s each on 16 vCPUs (AMD EPYC, Intel Xeon).", "vibrations by B3LYP-D4 in C-PCM water, in PySCF, 6 runs (30 atoms): 586 to 822 s each on 32 vCPUs (AMD EPYC, Intel Xeon).", "def2-TZVPD single points in PySCF, in four functionals in SMD water, and in ωB97M-V also in C-PCM and a vacuum, 14 runs (3 to 30 atoms): 18 to 1,190 s each on 4 vCPUs (AMD EPYC, Intel Xeon).", "search by a learned potential (OrbMol-v2) plus a model of solvation, 3 runs (12 to 18 atoms): 27 to 287 s each on 16 vCPUs (AMD EPYC).", "relaxation of the lowest candidates by B3LYP-D4 in C-PCM water, in PySCF (18 atoms): 91 s on 8 vCPUs (AMD EPYC).", "vibrations by B3LYP-D4 in C-PCM water, in PySCF, 2 runs (14 to 18 atoms): 98 to 289 s each on 16 vCPUs (AMD EPYC).", "relaxation of the lowest candidates by B3LYP-D4 in C-PCM water, in PySCF, 4 runs (3 to 14 atoms): 17 to 133 s each on 4 vCPUs (AMD EPYC).", "vibrations by B3LYP-D4 in C-PCM water, in PySCF, 3 runs (3 to 12 atoms): 7 to 235 s each on 4 vCPUs (AMD EPYC, Intel Xeon).", "search by a learned potential (OrbMol-v2) plus a model of solvation, 2 runs (3 to 7 atoms): 10 to 135 s each on 4 vCPUs (AMD EPYC)."]}